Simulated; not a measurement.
{"formula": "Y2Pt3InAl4", "space_group": "P-4m2", "property": "Bader charges", "method": {"name": "r²SCAN, with Bader's analysis of the density", "program": "our DFT code", "known_error": "In our tests on over 100 crystals, our DFT code's and VASP's mean charges of an element differed by 0.01 e in the median, and by about 0.3 e at most, in perchlorates, where our DFT code's match a calculation with all the electrons."}, "notes": ["Sites are numbered by element in the order of the structure's list, and are given only where an element's atoms differ by 0.05 e or more.", "A Bader charge is not an oxidation state: in a salt it's usually smaller, and in an alloy it also counts how the atoms share the space.", "Our own script averages the atoms' charges, and gives any maximum of the density on a bond between two like atoms of a non-metal or metalloid to those atoms.", "Electrons between the atoms, as in an electride, count as an atom's unless the density has a maximum there.", "The values leave out spin–orbit coupling."], "values": {"mean_charges_e": {"Y": 1.77, "Pt": -3.18, "In": -0.62, "Al": 1.65}, "charges_of_unlike_sites_e": {"Pt1": -2.35, "Pt2": -3.59, "Al1": 1.88, "Al2": 1.86, "Al3": 1.43}, "mean_basin_volumes_Å3": {"Y": 16.1, "Pt": 33.9, "In": 23.8, "Al": 8.3}}, "structure": {"cell": {"a": 4.208, "c": 10.784}, "sites": [["Y", "2g", 0, 0.5, 0.261], ["Pt", "1a", 0, 0, 0], ["Pt", "2g", 0, 0.5, 0.6281], ["In", "1b", 0.5, 0.5, 0], ["Al", "1c", 0.5, 0.5, 0.5], ["Al", "1d", 0, 0, 0.5], ["Al", "2g", 0, 0.5, 0.8512]], "relaxed_in": "r²SCAN", "starting_structure": "a calculated one from the Alexandria database"}, "ground_state": {"method": "r²SCAN", "program": "our DFT code", "energy_above_hull_meV_per_atom": 73, "magnetic_order": "none"}, "run_times": {"this_property": ["Our DFT code, r²SCAN single point with Bader charges (10 atoms, 432 k-points): 39 s on 4 vCPUs (AMD EPYC)."]}}